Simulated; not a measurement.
{"formula": "Y3ScS4", "space_group": "Cmmm", "property": "plasma frequency and Fermi velocity", "method": {"name": "r²SCAN", "program": "The DFT code and BoltzTraP2 26.3.1", "known_error": "In our tests on 28 metals, its plasma frequencies missed the measured ones by 13% in the median and were mostly too high, most of all in the magnets Fe and FeSn, at 1.7 and 2.6 times the measured."}, "notes": ["BoltzTraP2 interpolated the bands from 3913 irreducible k-points. The sums over the Fermi surface are at 300 K, without spin–orbit coupling. The plasma frequency is Drude's, unscreened. All electrons are taken to have one mean free path λ, which isn't calculated. Correlations that make electrons heavier are left out."], "structure": {"cell": {"a": 7.715, "b": 10.905, "c": 3.857}, "sites": [["Y", "2a", 0, 0, 0], ["Y", "4f", 0.25, 0.25, 0.5], ["Sc", "2b", 0.5, 0, 0], ["S", "4h", 0.2606, 0, 0.5], ["S", "4i", 0, 0.2553, 0]], "relaxed_in": "r²SCAN", "starting_structure": "a calculated one from the Alexandria database"}, "values": {"plasma_frequency_eV": 6.13, "rms_fermi_velocity_1e5_m_per_s": 7.82, "resistivity_times_mean_free_path_1e-16_ohm_m2": 10.8, "lowest_plasma_frequency_eV": 6.11, "highest_plasma_frequency_eV": 6.16, "resistivity_times_mean_free_path_along_best_axis_1e-16_ohm_m2": 10.7, "resistivity_times_mean_free_path_along_worst_axis_1e-16_ohm_m2": 10.9}, "ground_state": {"method": "r²SCAN", "program": "dft", "energy_above_hull_meV_per_atom": 20, "magnetic_order": "none"}, "notes_on_the_results": {"notes": ["The plasma frequency is 6.16 eV along b, 6.11 along a and 6.11 along c, with a root mean square of 6.13. On their own k-mesh, these sums have 0.48 states per eV and atom at the Fermi level.", "The resistivity times λ is 10.7 × 10⁻¹⁶ Ω m² along b, 10.9 along a and 10.9 along c, with a harmonic mean of 10.8."]}, "run_times": {"this_property": ["r²SCAN single point with band energies (8 atoms, 250 k-points, bands at 88 k-points): 13 s on 4 vCPUs (AMD EPYC).", "r²SCAN single point with band energies, 9 runs (8 atoms, 250 k-points): from 7 s (bands at 320 k-points) to 25 s (bands at 1,458 k-points) on 16 vCPUs (AMD EPYC), summing to 2.0 min.", "BoltzTraP2, band interpolation and Boltzmann transport, 4 runs (8 atoms, 5 bands): from 9 s (88 irreducible k-points) to 18 s (1,458 irreducible k-points) on 4 vCPUs (AMD EPYC), summing to 46 s.", "BoltzTraP2, band interpolation and Boltzmann transport (8 atoms, 5 bands, 3,913 irreducible k-points): 83 s on 32 vCPUs (AMD EPYC).", "Together these used 81 vCPU-minutes."]}}